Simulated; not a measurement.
{"formula": "LaBePuN3", "space_group": "P-1", "property": "band gap", "method": {"name": "HSE06, without phonons or spin–orbit coupling", "program": "dft", "known_error": "We have no test on such magnets, and in our tests on four magnetic dioxides of actinides HSE06 missed the measured gap by 0.3 eV on average."}, "notes": ["Whether the gap is direct is left open, since the calculated cell is nearly 2 copies of a smaller one, whose bands it folds together.", "Spin–orbit coupling, which is left out, splits the 5f bands of plutonium, and may change this gap markedly.", "HSE06 with spin–orbit coupling isn't set up here for magnets.", "The remaining notes are on the crystal's structure and ground state.", "A partly filled 5f shell has several states in r²SCAN, and a calculation can end in one that is up to 0.1 eV per atom above the lowest, with another gap and another ranking of the magnetic orders. An order of the 5f electrons can distort a crystal far more here than it really does: in our tests it strained a cubic one by 3.5%.", "r²SCAN puts the filled 5f levels of plutonium too high and the empty ones too low, so the real gap may be much wider than r²SCAN's.", "The ground state's two gaps alone don't show whether spin–orbit coupling has inverted the bands.", "r²SCAN can choose the wrong magnetic order, or give one to a crystal that really has none."], "caution": "The crystal's structure or ground state is in some doubt; see the notes after the results.", "values": {"band_gap_eV": 1.34, "gap_type": null, "least_direct_gap_eV": null, "band_gap_with_spin_orbit_eV": null}, "structure": {"cell": {"a": 6.942, "b": 6.985, "c": 7.391, "alpha": 88.45, "beta": 77.57, "gamma": 87.32}, "sites": [["La", "2i", 0.2243, 0.349, 0.3146], ["La", "2i", 0.2262, 0.8474, 0.3141], ["Be", "2i", 0.3886, 0.0923, 0.5618], ["Be", "2i", 0.3891, 0.5908, 0.5624], ["Pu", "2i", 0.181, 0.3739, 0.8407], ["Pu", "2i", 0.1814, 0.8741, 0.8398], ["N", "2i", 0.149, 0.1147, 0.0708], ["N", "2i", 0.1496, 0.134, 0.6274], ["N", "2i", 0.15, 0.6297, 0.6272], ["N", "2i", 0.1507, 0.6153, 0.0684], ["N", "2i", 0.4981, 0.9063, 0.661], ["N", "2i", 0.4985, 0.5931, 0.3389]], "relaxed_in": "r²SCAN", "starting_structure": "a calculated one from the Alexandria database"}, "ground_state": {"method": "r²SCAN", "program": "dft", "energy_above_hull_meV_per_atom": 20, "band_gap_eV": 0.45, "band_gap_with_spin_orbit_eV": 0.21, "magnetic_order": "ferromagnetic"}, "notes_on_the_results": {"notes": ["The remaining notes are on the crystal's structure and ground state.", "The crystal's relaxation began in space group P2_1/m with 12 atoms in the primitive cell, and didn't keep that symmetry.", "The ground state's moments on plutonium are the spins alone, without the orbital moments that spin–orbit coupling brings. The real moments on plutonium, and their order, may be quite different, or they may vanish."]}, "run_times": {"this_property": ["HSE06 single point with band energies, 2 runs (24 atoms, 3×3×3 k-mesh, bands at 10 k-points, spin-polarised): 30 to 41 min each on 16 vCPUs (Intel Xeon).", "PBEsol+U single point, 2 runs (24 atoms, 8 k-points, spin-polarised): 37 to 98 s each on 4 vCPUs (Intel Xeon).", "PBEsol+U search for the lowest filling of the orbitals (24 atoms, 8 k-points, spin-polarised, light settings): 4.9 min on 4 vCPUs (Intel Xeon).", "Together these used 19 vCPU-hours."]}}